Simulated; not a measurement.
{"formula": "Ag2V2O7", "space_group": "C2/m", "property": "orbital make-up of the electronic states", "method": {"name": "r²SCAN, with Löwdin's projections of the states", "program": "our DFT code", "known_error": "In our tests on 61 crystals, our DFT code and VASP agreed within 0.05 eV on a centre and 1 point on a share nine times in ten, but another choice of orbitals often changes a share by 10 to 60% of itself, and typically moves a centre by 0.1 eV, or by 0.3 for an early metal's d and 0.7 for a metal's p."}, "notes": ["Our DFT code projects the states on free atoms' orbitals, made orthogonal by Löwdin's method, and our own script averages over energy, so counts and shares are approximate.", "A shell's centre is the mean energy of the middle 80% of its filled states, over all its element's atoms, and its marks are the means around their 10% and 90% points. Its count includes its share of the bonds, so a formally empty shell has one too.", "What a shell has below the lowest energy that is counted, as in the 2s bands of N, O and F, is left out, so its count can be short.", "Energies are from the valence-band top, and states are counted down to −12 eV. A shell may have gaps between its marks, so its centre is a mean and needn't be a level. Weight in a distant band can pull a mark far out, and the centre too.", "The shares of the highest filled and the lowest empty state are means over any states that are degenerate with them. Those within 0.3 eV can differ, since a flatter band nearby can outweigh that state.", "The rest of the states lies in shells that aren't named, such as most elements' outer s, or in no orbital, as between the atoms. Most metals' empty p shells aren't projected on, so their neighbours' counts and shares take in part of that weight.", "The remaining notes are on the crystal's structure and ground state.", "r²SCAN can choose the wrong magnetic order, or give one to a crystal that really has none."], "caution": "The crystal's structure or ground state is in some doubt; see the notes after the results.", "structure": {"cell": {"a": 6.946, "b": 8.706, "c": 5.022, "beta": 96.55}, "sites": [["Ag", "4g", 0, 0.3104, 0], ["V", "4i", 0.2383, 0, 0.4144], ["O", "2c", 0, 0, 0.5], ["O", "4i", 0.3824, 0, 0.7078], ["O", "8j", 0.2338, 0.3353, 0.766]], "relaxed_in": "r²SCAN", "starting_structure": "a calculated one from the Alexandria database"}, "values": {"filled_shells": {"Ag 4d": {"electrons_per_atom": 9.4, "centre_eV": -2.76, "lower_mark_eV": -4.9, "upper_mark_eV": -0.8}, "V 3d": {"electrons_per_atom": 2.9, "centre_eV": -3.81, "lower_mark_eV": -5.3, "upper_mark_eV": -1.3}, "O 2p": {"electrons_per_atom": 4.8, "centre_eV": -3.06, "lower_mark_eV": -5.0, "upper_mark_eV": -0.9}}, "shares_within_0.3_eV_of_the_valence_band_top_percent": {"O 2p": 55, "Ag 4d": 36, "V 3d": 6, "the rest": 3}, "shares_within_0.3_eV_of_the_conduction_band_bottom_percent": {"O 2p": 45, "Ag 4d": 40, "V 3d": 11, "the rest": 4}, "shares_of_the_highest_filled_state_percent": {"O 2p": 58, "Ag 4d": 34, "V 3d": 5, "the rest": 3}, "shares_of_the_lowest_empty_state_percent": {"O 2p": 42, "Ag 4d": 38, "V 3d": 16, "the rest": 4}}, "ground_state": {"method": "r²SCAN", "program": "our DFT code", "energy_above_hull_meV_per_atom": 89, "magnetic_order": "antiferromagnetic"}, "notes_on_the_results": {"notes": ["The remaining notes are on the crystal's structure and ground state.", "Another structure of this formula, one built by analogy with a form of Cu₂V₂O₇, in space group C2/c, lies 36 meV per atom below the crystal.", "Without a U, the gap in r²SCAN of a compound with moments on an open d shell can be several times too narrow."]}, "run_times": {"this_property": ["Our DFT code, r²SCAN single point with density of states (11 atoms, 6×6×6 k-mesh, 1,100-point k-mesh for the density of states, spin-polarised): 66 s on 16 vCPUs (AMD EPYC)."]}}